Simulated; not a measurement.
{"formula": "Bi2Te3", "space_group": "R3m", "property": "band gap under pressure", "method": {"name": "r²SCAN+rVV10, from cells of slightly less and more volume with the shape and atoms relaxed, at 0 K", "program": "dft", "known_error": "In our tests of r²SCAN on nine mostly stiff crystals without moments, the gap's dE/d ln V was on average 1.0 eV from the measured one and its dE/dP 7 meV per GPa, though a soft crystal's error per GPa can be many times that."}, "notes": ["Its molecules, chains or layers are only weakly bound to one another, so the modulus, and any slope per GPa, is rough.", "The remaining notes are on the crystal's structure and ground state.", "The ground state's two gaps alone don't show whether spin–orbit coupling has inverted the bands.", "Without spin–orbit coupling, the gap in r²SCAN+rVV10 of a compound of Pb, Bi or Po can be far wider than the real one, as it is in PbTe and Bi₂Te₃.", "With spin–orbit coupling a gap in r²SCAN+rVV10 is usually too narrow, unless the bands are inverted, so it needn't be nearer the real one than the gap without."], "caution": "Some of these results are doubtful; see the notes after them.", "values": {"gap_slope_with_pressure_meV_per_GPa": -110, "gap_slope_with_log_volume_eV": 3.07, "least_direct_gap_slope_with_log_volume_eV": 3.07, "hydrostatic_bulk_modulus_GPa": 27.8}, "measured": ["Measured on Bi2Te3 (R-3m): bulk modulus 37.4 GPa (at room temperature).", "Measured on Bi2Te3 (alpha, rhombohedral tetradymite, R-3m): bulk modulus 32.5 GPa.", "Measured on Bi2Te3 (R-3m): bulk modulus 28.1 GPa (powder, equation-of-state fit below 3.2 GPa).", "Measured on Bi2Te3 (R-3m): pressure slope of the gap -20 meV/GPa."], "structure": {"cell": {"a": 4.371, "c": 32.132}, "sites": [["Bi", "3a", 0, 0, 0], ["Bi", "3a", 0, 0, 0.13], ["Te", "3a", 0, 0, 0.2799], ["Te", "3a", 0, 0, 0.5169], ["Te", "3a", 0, 0, 0.7318]], "relaxed_in": "r²SCAN+rVV10", "starting_structure": "a calculated one from the Alexandria database"}, "ground_state": {"method": "r²SCAN+rVV10", "program": "dft", "energy_above_hull_meV_per_atom": 10, "band_gap_eV": 0.58, "band_gap_with_spin_orbit_eV": 0.22, "magnetic_order": "none"}, "notes_on_the_results": {"notes": ["With 2% less and more volume (steps of 0.02 in ln V), and the shape and atoms relaxed, the pressure changes by +0.61 and −0.50 GPa, which is a bulk modulus of 27.8 GPa. Each 1% of volume changes a by 0.23% and c by 0.54%.", "The r²SCAN+rVV10 gap changes by −62 meV when squeezed and by +61 meV when stretched, so dE/d ln V is 3.07 eV and dE/dP is −110.4 meV per GPa.", "The gap stays direct, so the least direct gap has nearly the same slope.", "Spin–orbit coupling more than halves the gap in r²SCAN+rVV10, so these values, which leave it out, may be far off.", "The remaining notes are on the crystal's structure and ground state.", "The crystal lies 10 meV per atom above another structure of this formula, a measured one (COD 9012064) in space group R-3m."]}, "run_times": {"this_property": ["r²SCAN+rVV10 relaxation in a fixed cell, 7 runs (5 atoms, 338 k-points): from 6 s (1 step) to 15 s (4 steps) on 16 vCPUs (AMD EPYC), summing to 74 s.", "r²SCAN+rVV10 single point with band energies, 3 runs (5 atoms, 144 k-points, bands at 34 k-points): 10 to 11 s each on 4 vCPUs (AMD EPYC), summing to 32 s.", "Together these used 22 vCPU-minutes."]}}